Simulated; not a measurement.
{"formula": "V12CrAl3", "space_group": "Pmmm", "property": "magnetocrystalline anisotropy and orbital moments", "method": {"name": "r²SCAN with spin–orbit coupling, in the projected form, by second variation, summed by tetrahedra", "program": "dft", "known_error": "On 20 ferromagnetic metals in our tests, given their measured structures and orders, it had the measured easy direction for 16 and the anisotropy constant within a factor of two for 10, but another order can reverse its sign. r²SCAN has no unique form for spins that can tilt. On 60 random magnets with small cells, in the DFT code but with smearing, older PAW data and coarser k-meshes, the spin–orbit part in its multicollinear form, which we trust less, differed from the projected form's by a median of 21%, and had the other sign for 6. In the projected form, second variation came within 10% of self-consistent runs for 56 of the 58 of those that had both."}, "notes": ["The anisotropy field is 2K/M, the magnetic hardness is √(K/μ₀M²), and the bound on the energy product is for a coercivity as large as that field.", "The anisotropy is for 0 K, and includes the dipolar energy. We haven't tested the orbital moments against measurements.", "The remaining notes are on the crystal's structure and ground state.", "r²SCAN puts the magnetic metals Cr, Fe and Co too low in energy beside many of their compounds, so one that has been made can seem unstable, most of all where that element is among its competing phases.", "r²SCAN can give a metal moments that are too large, or that the real one lacks, and can choose the wrong order."], "caution": "Some of these results are doubtful; see the notes after them.", "structure": {"cell": {"a": 4.774, "b": 4.784, "c": 9.491}, "sites": [["V", "2i", 0.2567, 0, 0], ["V", "2j", 0.2545, 0, 0.5], ["V", "2r", 0, 0.5, 0.1218], ["V", "2r", 0, 0.5, 0.3767], ["V", "4v", 0.5, 0.2555, 0.2448], ["Cr", "1f", 0.5, 0.5, 0], ["Al", "1h", 0.5, 0.5, 0.5], ["Al", "2q", 0, 0, 0.25]], "relaxed_in": "r²SCAN", "starting_structure": "a calculated one from the Alexandria database"}, "values": {"anisotropy_constant_MJ_per_m3": 0.011, "anisotropy_energy_meV_per_magnetic_atom": 0.005, "easy_axis": "b", "hard_axis": "a", "direction_is_clear_of_the_k_point_error": true, "anisotropy_field_T": 0.13, "magnetic_hardness_parameter": 0.53, "bound_on_the_energy_product_kJ_per_m3": 10, "spin_magnetisation_T": 0.22, "orbital_moments_μB": {"spins along b": {"V1": -0.007, "V2": -0.013, "V3": -0.008, "V4": -0.006, "V5": -0.009, "Cr": -0.015}, "spins along c": {"V1": -0.004, "V2": -0.012, "V3": -0.009, "V4": -0.002, "V5": -0.01, "Cr": -0.015}}}, "ground_state": {"method": "r²SCAN", "program": "dft", "energy_above_hull_meV_per_atom": 78, "magnetic_order": "ferrimagnetic"}, "notes_on_the_results": {"notes": ["In the calculated order, spins are parallel out to 5.37 Å, and opposed in all of the Cr–V2 pairs at 5.44 Å and in all at 6.42 Å. That leaves out the V atoms with smaller moments. An element's sites are numbered as they come in the structure. The real crystal's pattern can be another.", "Spin–orbit coupling is added to the collinear state by second variation. In r²SCAN the spin moments within atomic spheres are V1 0.26, V2 0.53, V3 0.47, V4 0.12, V5 0.42, Cr −1.82 μB. The magnetic atoms are taken to be those of V2 and Cr.", "The easiest direction is b. Spins along c cost 0.0050 meV per magnetic atom more, and along a, the hardest, 0.0254. The barrier between the first two is K = 0.0111 MJ/m³, to within about 0.0023 from the k-points and how they are summed.", "In meV per magnetic atom, the energy along c less that along b is made of −0.0016 from spin–orbit coupling in second variation with smearing, +0.0008 from removing the smearing and +0.0058 from the dipolar fields between the atoms (without a sample's shape). Half the change in each element's spin–orbit energy is V −0.0066, Cr +0.0050, Al −0.0001. That splits what two elements cause together equally between them, and would add up to the first part if second order were exact. The shares leave out what removing the smearing adds, so they are at best a rough guide to which element causes the anisotropy.", "Orbital moments are means over a site's atoms, projected on orthogonalised (Löwdin) atomic orbitals, in second variation, and positive where parallel to the atom's spin.", "The elements' parts nearly cancel, so second variation may be far off a self-consistent result.", "The dipolar part is summed over the spin density of the run without spin–orbit coupling. It leaves out each atom's field on itself, taking an atom to be all the points that lie nearest to it.", "In its projected form, r²SCAN sees the spin density only along the direction that is being tested, so a tilt of the spins away from that direction has no exchange field.", "The finest k-mesh has 1,280 points. The directions' energies are summed on it by tetrahedra, which have no smearing but converge more slowly with the k-mesh. The density, the spin and orbital moments and the elements' shares have a Gaussian smearing of 0.1 eV. The PAW data and the cutoff, of 528 eV, are the defaults of the DFT code."]}, "run_times": {"this_property": ["r²SCAN single point (16 atoms, 160 k-points, spin-polarised): 36 s on 8 vCPUs (Intel Xeon).", "NumPy and SciPy, dipolar sum over the spin density: 8 s on 8 vCPUs (Intel Xeon).", "r²SCAN single point with force-theorem magnetic anisotropy, continued from the converged state (16 atoms, 160 k-points, 1,280-point k-mesh for the non-self-consistent bands, spin-polarised): 5.1 min on 8 vCPUs (Intel Xeon).", "Together these used 47 vCPU-minutes."]}}